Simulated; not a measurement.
{"material": "Pm-3m TbZn(110) on P4₂/mnm IrO₂(100)", "family": "joints between two conductors", "design": {"substrate": "IrO2", "film": "TbZn", "fit": 1}, "method": "One abrupt interface between two stoichiometric slabs in vacuum, at 0 K, with the film strained to the substrate. Indices are on the axes of each space group's standard setting. Each crystal was relaxed beforehand in r²SCAN+rVV10 in VASP. The learned potential PET-MAD ranked its faces and endings, and with D3 chose the arrangement, and but for magnetic metals and some other magnets set the film's thinning and inner displacements and each slab's far face, which DFT holds as they are. r²SCAN+rVV10 in our DFT code (PAW, 480 eV, dipole correction) relaxed up to 6 Å on each side of the interface, and the same atoms of each slab alone, for up to three pairs of endings. The values are those of the pair with the highest work of separation less the cost of its two cuts, which is the potential's less what the bare slabs gain in DFT.", "check_against_measurements": {"summary": "The works were compared with published values for 30 pairs. The 6 pairs of solid elements, whose values rest on estimated surface energies, were 0.27 J/m² off (root mean square), but the 24 of a metal on a carbide, nitride or boride, mostly measured as liquid drops and then raised by 28% (the median by which the solid metals' calculated surface energies exceed their liquids' measured surface tensions), were 1.3 J/m² too high on average, and their differences hardly beat predicting none (1.15 against 1.26 J/m²). The work functions of 41 faces, nearly all of elements, were 0.31 eV off, and 0.11 eV too low on average. Works between other compounds, and the distance, are unchecked. About a fifth of the library was added after this comparison: most of its magnets, ordered alloys and semimetals, every crystal of over 24 atoms, and those with Pr, Nd or a noble gas.", "properties": {"work of separation": {"bar": "missed, with an error in a change of 1.18 J/m², against a bar of 0.45 and 1.44 for predicting no change", "least_change_taken_as_resolved": "1.45 J/m²"}, "contact potential": {"bar": "missed, with an error in a change of 0.41 eV, against a bar of 0.30 and 0.82 for predicting no change", "least_change_taken_as_resolved": "0.45 eV"}}}, "known_limit": "Where our DFT code holds a lanthanide's 4f shell in the core, it uses pslibrary's PAW files with an added f projector. That projector was set by agreement with VASP, so a repeat in VASP isn't wholly independent.", "warnings": ["The 4f electrons of Tb are held in the core, as for a trivalent atom, by pslibrary's PAW files with an added f projector that was set by agreement with VASP.", "Nothing tests how far the two crystals would react in time, or whether this interface could be grown. Other faces, endings or oxygen contents can give very different values."], "caution": "Some of these results are doubtful; see the notes after them.", "substrate": {"formula": "IrO2", "space_group": "P4_2/mnm", "lattice_lengths_A": [4.47, 4.47, 3.159], "face": "(100)", "cells_in_the_ending": 1, "outer_planes_before_relaxing": "O, Ir at 0.9 Å, O at 1.7 Å, O at 2.2 Å", "on_the_relaxed_bare_face": "each element's outermost atom lies at a depth of 0.0 Å for O and 0.9 Å for Ir", "bare_work_function_eV": 6.17}, "film": {"formula": "TbZn", "space_group": "Pm-3m", "lattice_lengths_A": [3.546, 3.546, 3.546], "face": "(110)", "cells_in_the_ending": 1, "outer_planes_before_relaxing": "TbZn, TbZn at 2.5 Å", "on_the_relaxed_bare_face": "each element's outermost atom lies at a depth of 0.0 Å for Tb and 0.0 Å for Zn", "note": "The lattice lengths are the unstrained crystal's, and the bare levels the strained film's.", "bare_work_function_eV": 3.57}, "fit": "3 cells of TbZn(110) on 4 of IrO₂(100), with [1-11] along [001], in 56.5 Å² and 102 atoms; the film is strained by +2.9% and +2.9% in the plane and −2.1% along its normal", "values": {"work_of_separation_J_per_m2": 5.77, "shortest_distance_across_A": 1.95, "contact_potential_eV": -2.6}, "standard_errors": {}, "definitions": {"work_of_separation_J_per_m2": "The energy to part the interface into two relaxed slabs, with the film still strained.", "shortest_distance_across_A": "The shortest distance between an atom of the substrate and one of the film.", "contact_potential_eV": "The film's work function less the substrate's, on the bare faces that join."}, "search": ["the learned potential PET-MAD, with D3's dispersion, relaxed 32 placings, and has a work of separation of 4.65 J/m² for this one", "IrO₂ ends, before relaxing and in one cell of its face, in O, Ir at 0.9 Å, O at 1.7 Å, O at 2.2 Å", "TbZn ends, before relaxing and in one cell of its face, in TbZn, TbZn at 2.5 Å", "the potential has no spin, and was given Y in place of Tb"], "other_endings": [], "bonding": "shortest distance across 1.95 Å (Zn–O, the film's atom first); contacts within 1.17 times their covalent radii and 0.7 Å of both atoms' shortest: Zn–O 5.3 per nm² at 1.95–2.02 Å, Tb–O 19.5 per nm² at 2.14–2.54 Å, Zn–Ir 7.1 per nm² at 2.49–2.63 Å, Tb–Ir 7.1 per nm² at 2.55–2.80 Å", "structure": {"cell_A": [[6.318, 0.0, 0.0], [0.0, 8.94, 0.0], [0.0, 0.0, 38.4]], "symbols": "O Ir O O Ir O O Ir O O Ir O O Ir O O Ir O O Ir O O Ir O O Ir O O Ir O O Ir O O Ir O O Ir O O Ir O O Ir O O Ir O O Ir O O Ir O O Ir O O Ir O O Ir O O Ir O O Ir O O Ir O Tb Zn Tb Zn Tb Zn Tb Zn Tb Zn Tb Zn Tb Zn Tb Zn Tb Zn Tb Zn Tb Zn Tb Zn Tb Zn Tb Zn Tb Zn", "substrate_atoms": 72, "positions_from_the_learned_potential_A": [[6.32, 1.66, 7.06], [1.58, 2.2, 8.06], [6.31, 3.12, 8.91], [1.58, 0.89, 9.46], [0.0, 0.01, 10.31], [1.58, 3.61, 11.18], [6.32, 1.38, 11.7], [1.58, 2.24, 12.56], [0.0, 3.09, 13.42], [1.58, 0.85, 13.94], [0.0, 8.93, 14.81], [1.58, 3.58, 15.62], [0.01, 1.33, 16.24], [1.58, 2.27, 17.05], [0.01, 3.23, 17.84], [1.61, 1.06, 18.6], [0.09, 0.28, 19.62], [1.47, 3.42, 20.12], [6.32, 6.13, 7.06], [1.58, 6.67, 8.06], [6.31, 7.59, 8.91], [1.58, 5.36, 9.46], [0.0, 4.48, 10.31], [1.58, 8.08, 11.18], [6.32, 5.85, 11.7], [1.58, 6.71, 12.56], [0.0, 7.56, 13.42], [1.58, 5.32, 13.94], [6.32, 4.46, 14.8], [1.57, 8.05, 15.64], [6.31, 5.8, 16.22], [1.56, 6.71, 17.03], [6.31, 7.54, 17.92], [1.62, 5.49, 18.66], [6.29, 4.59, 19.44], [1.68, 8.42, 20.76], [3.16, 1.66, 7.06], [4.73, 2.2, 8.06], [3.16, 3.12, 8.91], [4.74, 0.89, 9.46], [3.16, 0.01, 10.31], [4.74, 3.61, 11.18], [3.16, 1.38, 11.7], [4.74, 2.24, 12.56], [3.16, 3.09, 13.42], [4.74, 0.85, 13.94], [3.16, 8.93, 14.82], [4.74, 3.57, 15.62], [3.17, 1.33, 16.24], [4.76, 2.26, 17.06], [3.17, 3.18, 17.78], [4.81, 1.05, 18.62], [3.19, 0.5, 19.62], [4.8, 3.46, 20.23], [3.16, 6.13, 7.06], [4.73, 6.67, 8.06], [3.16, 7.59, 8.91], [4.74, 5.36, 9.46], [3.16, 4.48, 10.31], [4.74, 8.08, 11.18], [3.16, 5.85, 11.7], [4.74, 6.71, 12.56], [3.16, 7.56, 13.42], [4.74, 5.32, 13.94], [3.16, 4.46, 14.8], [4.75, 8.05, 15.64], [3.15, 5.82, 16.2], [4.74, 6.71, 17.04], [3.15, 7.61, 17.87], [4.66, 5.52, 18.7], [3.14, 4.32, 19.45], [4.73, 8.45, 20.63], [5.33, 1.52, 31.34], [2.17, 1.52, 31.33], [1.12, 0.04, 28.92], [0.06, 3.01, 28.96], [5.32, 1.52, 26.48], [2.17, 1.52, 26.48], [1.41, 8.64, 23.04], [0.05, 2.74, 24.02], [4.91, 1.66, 21.39], [1.74, 1.84, 21.22], [1.11, 4.5, 31.34], [4.28, 4.5, 31.33], [3.22, 3.02, 28.92], [2.17, 5.99, 28.96], [1.11, 4.5, 26.48], [4.27, 4.5, 26.48], [3.18, 2.92, 24.14], [2.26, 6.03, 24.18], [1.22, 4.56, 21.9], [4.23, 4.72, 21.79], [3.22, 7.48, 31.34], [0.07, 7.48, 31.33], [5.33, 6.0, 28.92], [4.28, 0.03, 28.96], [3.22, 7.48, 26.48], [0.06, 7.48, 26.48], [5.28, 6.08, 24.08], [4.43, 0.06, 24.12], [3.08, 6.87, 19.93], [5.95, 6.73, 21.06]], "relaxed_positions_A": [[6.32, 1.66, 7.06], [1.58, 2.2, 8.06], [6.31, 3.12, 8.91], [1.58, 0.89, 9.46], [0.0, 0.01, 10.31], [1.58, 3.61, 11.18], [6.32, 1.38, 11.7], [1.58, 2.24, 12.56], [0.0, 3.09, 13.42], [1.58, 0.85, 13.94], [-0.0, 8.94, 14.8], [1.57, 3.61, 15.61], [0.01, 1.34, 16.21], [1.61, 2.27, 16.99], [0.01, 3.18, 17.77], [1.66, 1.0, 18.43], [0.19, 0.39, 19.44], [1.55, 3.35, 20.13], [6.32, 6.13, 7.06], [1.58, 6.67, 8.06], [6.31, 7.59, 8.91], [1.58, 5.36, 9.46], [0.0, 4.48, 10.31], [1.58, 8.08, 11.18], [6.32, 5.85, 11.7], [1.58, 6.71, 12.56], [0.0, 7.56, 13.42], [1.58, 5.32, 13.94], [6.31, 4.47, 14.8], [1.58, 8.07, 15.64], [6.29, 5.83, 16.19], [1.56, 6.69, 17.02], [6.3, 7.53, 17.95], [1.48, 5.4, 18.57], [6.23, 4.37, 19.43], [1.01, 6.77, 22.42], [3.16, 1.66, 7.06], [4.73, 2.2, 8.06], [3.16, 3.12, 8.91], [4.74, 0.89, 9.46], [3.16, 0.01, 10.31], [4.74, 3.61, 11.18], [3.16, 1.38, 11.7], [4.74, 2.24, 12.56], [3.16, 3.09, 13.42], [4.74, 0.85, 13.94], [3.16, 8.94, 14.81], [4.74, 3.58, 15.62], [3.18, 1.37, 16.19], [4.75, 2.24, 17.06], [3.15, 3.2, 17.81], [4.71, 1.05, 18.65], [2.96, 0.07, 19.55], [4.61, 3.4, 20.19], [3.16, 6.13, 7.06], [4.73, 6.67, 8.06], [3.16, 7.59, 8.91], [4.74, 5.36, 9.46], [3.16, 4.48, 10.31], [4.74, 8.08, 11.18], [3.16, 5.85, 11.7], [4.74, 6.71, 12.56], [3.16, 7.56, 13.42], [4.74, 5.32, 13.94], [3.16, 4.47, 14.79], [4.74, 8.06, 15.66], [3.15, 5.83, 16.18], [4.72, 6.69, 17.05], [3.14, 7.56, 17.89], [4.7, 5.46, 18.62], [3.08, 4.49, 19.4], [4.88, 8.23, 20.47], [5.84, 1.45, 31.3], [2.68, 1.45, 31.29], [1.63, -0.03, 28.88], [0.57, 2.95, 28.92], [5.84, 1.46, 26.44], [2.68, 1.46, 26.44], [1.91, 8.56, 23.28], [0.57, 2.44, 23.75], [4.79, 1.47, 21.15], [1.68, 1.61, 21.14], [1.63, 4.43, 31.3], [4.79, 4.43, 31.29], [3.73, 2.95, 28.88], [2.68, 5.93, 28.92], [1.62, 4.44, 26.44], [4.78, 4.44, 26.44], [3.71, 2.86, 24.15], [2.97, 5.75, 24.28], [1.71, 4.56, 21.89], [4.86, 4.6, 21.73], [3.73, 7.41, 31.3], [0.58, 7.41, 31.29], [5.84, 5.93, 28.88], [4.79, -0.03, 28.92], [3.73, 7.42, 26.44], [0.57, 7.42, 26.44], [5.9, 6.05, 23.96], [4.89, 0.02, 24.11], [0.66, 6.91, 20.09], [3.74, 6.66, 20.43]], "largest_force_eV_per_A": 0.107}, "notes_on_the_results": {"warnings": ["The joined cell has rearranged, moving an atom of O in IrO₂ by 2.7 Å and an atom of Tb in TbZn by 3.4 Å, and another search could end elsewhere.", "The crystals have begun to react or mix, and the values include that. These atoms have lost at least half of their shortest bonds to their own crystal, and are bonded to the other: 1 O of IrO₂ (from Ir to Tb).", "In the joined cell, through much of the slab of TbZn, some distances between neighbours have changed by about 0.5 Å beyond any strain, so it may no longer have the structure that is named."]}, "run_times": ["structure search with the learned potential PET-MAD and D3 (102 atoms): 205 s on 16 vCPUs (Intel Xeon).", "r²SCAN+rVV10 relaxation of a slab in our DFT code, 4 runs (30 to 102 atoms): 79 to 1,251 s each on 16 vCPUs (Intel Xeon).", "r²SCAN+rVV10 single point of a slab in our DFT code, 3 runs (30 to 102 atoms): 35 to 220 s each on 16 vCPUs (Intel Xeon)."]}